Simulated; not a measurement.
{"formula": "RbNaTeBr6", "space_group": "P312", "property": "refractive index and optical absorption", "method": {"name": "r²SCAN with spin–orbit coupling, by independent particles, with the shift that would give HSE06's gap without the coupling, and without excitons, local fields or phonons", "program": "dft", "known_error": "In our tests it missed 15 measured gaps of compounds of Tl, Pb or Bi by 0.4 eV on average, mostly too low, and eight refractive indices were 4% too high."}, "notes": ["Each transition is smeared by 0.1 eV, which limits how well an onset is placed.", "The onsets share the error of HSE06's gap. In our tests on 150 semiconductors to which it gave 1 to 4 eV, HSE06 missed the measured gap by 0.3 eV on average, and was up to about 1 eV too narrow in ionic ones.", "The remaining notes are on the crystal's structure and ground state.", "The gap of a halide in r²SCAN+rVV10 is typically 25 to 35% too narrow, by our tests.", "With spin–orbit coupling a gap in r²SCAN+rVV10 is usually too narrow, so it needn't be nearer the real one than the gap without."], "structure": {"cell": {"a": 7.349, "c": 7.115}, "sites": [["Rb", "1a", 0, 0, 0], ["Na", "1d", "1/3", "2/3", 0.5], ["Te", "1f", "2/3", "1/3", 0.5], ["Br", "6l", 0.382, 0.0201, 0.7245]], "relaxed_in": "r²SCAN+rVV10", "starting_structure": "a calculated one from the Alexandria database"}, "values": {"refractive_index_at_long_wavelengths": 2.05, "electronic_permittivity": 4.22, "refractive_index_at_589_nm": 2.24, "refractive_index_at_589_nm_by_polarisation": {"across c": 2.24, "along c": 2.23}, "birefringence_at_long_wavelengths": 0.002, "birefringence_at_589_nm": 0.015, "abbe_number": 5.8, "onset_of_direct_absorption_at_1_per_μm_eV": 2.93, "onset_above_band_gap_eV": 0.02, "onset_of_direct_absorption_at_10_per_μm_eV": 3.02, "direct_absorption_at_589_nm_per_μm": 0, "efficiency_of_an_ideal_solar_cell_0.5_μm_thick_by_direct_absorption_percent": 5.4}, "ground_state": {"method": "r²SCAN+rVV10", "program": "dft", "energy_above_hull_meV_per_atom": 55, "magnetic_order": "none"}, "notes_on_the_results": {"notes": ["Every transition is moved up by 0.44 eV, which without the coupling would make the least direct gap 3.27 eV, as in HSE06. The coupling narrows r²SCAN's least direct gap by 0.34 eV, to 2.49 eV, which the shift makes 2.93 eV. It narrows r²SCAN's band gap by 0.35 eV, and the same change turns the 3.25 eV in HSE06 into 2.91 eV.", "Up to 10 eV, the mean ε₂, smoothed by 0.1 eV, has peaks of 4.6 at 3.2 eV, 6.2 at 3.8 eV, 6.4 at 4.7 eV and 6.5 at 5.2 eV.", "Sunlight (AM1.5G) offers 2.4 mA/cm² above the band gap of 2.91 eV, of which a film 500 nm thick on a mirror, with no reflection at its front, absorbs 2.3. With only the radiative loss of a perfect absorber with that gap, a film's efficiency would be 5.4%.", "Without the coupling, by the same functional and shift, absorption would reach 1 per μm at 3.27 eV, which is 0.02 eV above its band gap of 3.25 eV; the index at 589 nm would be 2.21; the Abbe number would be 7.3; a film's efficiency would be 2.5%."]}, "run_times": {"this_property": ["r²SCAN single point, 2 runs (9 atoms): 11 s (36 k-points) and 21 s (150 k-points) on 4 vCPUs (Intel Xeon).", "r²SCAN single point with band energies, 3 runs (9 atoms, 36 k-points): from 13 s (bands at 34 k-points) to 17 s (bands at 21 k-points) on 4 vCPUs (Intel Xeon), summing to 43 s.", "HSE06 single point with band energies (9 atoms, 36 k-points, bands at 4 k-points): 39 s on 16 vCPUs (Intel Xeon).", "r²SCAN+SOC single point with band energies (9 atoms, 36 k-points, with a search for the band edges over many further k-points): 28 s on 16 vCPUs (Intel Xeon).", "r²SCAN+SOC single point with independent-particle optics (9 atoms, 4×4×4 k-mesh, 16×16×16 k-mesh for the optics, 190 bands): 10 min on 16 vCPUs (Intel Xeon).", "r²SCAN single point with independent-particle optics (9 atoms, 4×4×4 k-mesh, 16×16×16 k-mesh for the optics, 95 bands): 2.2 min on 16 vCPUs (Intel Xeon).", "r²SCAN single point with independent-particle optics (9 atoms, 4×4×4 k-mesh, 95 bands, k·p interpolation between the k-points): 42 s on 4 vCPUs (Intel Xeon).", "Together these used 3.7 vCPU-hours."]}}